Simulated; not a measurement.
{"formula": "Fe5SiC", "space_group": "Cmc2_1", "property": "electric field gradients and quadrupole couplings", "method": {"name": "r²SCAN", "program": "dft", "known_error": "In our tests on 74 crystals, none a known magnet or with a U, 83 quadrupole couplings lay typically 10% from the measured ones, but small ones can be far off, and in four salts with nearly degenerate d orbitals Fe's Mössbauer splittings were mostly 1.6 to 3 times too large."}, "notes": ["The gradients are for atoms at rest. Vzz is the tensor's principal value of largest size. A site's number counts its element's sites in the structure's order.", "The gradients are those of the magnetic state, whose order, uneven filling of the orbitals or slight distortion can give a site a gradient or an asymmetry that the structure's symmetry forbids. Where it makes a site's atoms differ, the largest is given.", "The remaining notes are on the crystal's structure and ground state.", "r²SCAN puts the magnetic metals Cr, Fe and Co too low in energy beside many of their compounds, so one that has been made can seem unstable, most of all where that element is among its competing phases.", "r²SCAN can give a metal moments that are too large, or that the real one lacks, and can choose the wrong order."], "caution": "Some of these results are doubtful; see the notes after them.", "values": {"sites": {"Fe1": {"Vzz_1e21_V_per_m2": 4.63, "asymmetry": 0.06}, "Fe2": {"Vzz_1e21_V_per_m2": -1.58, "asymmetry": 0.76}, "Fe3": {"Vzz_1e21_V_per_m2": -2.18, "asymmetry": 0.65}, "Fe4": {"Vzz_1e21_V_per_m2": -2.13, "asymmetry": 0.94}, "Fe5": {"Vzz_1e21_V_per_m2": 2.54, "asymmetry": 0.69}, "Fe6": {"Vzz_1e21_V_per_m2": 3.95, "asymmetry": 0.08}, "Si": {"Vzz_1e21_V_per_m2": 2.33, "asymmetry": 0.96}, "C1": {"Vzz_1e21_V_per_m2": 0.83, "asymmetry": 0.47, "Vzz_axis": "at 41° to its shortest bond (to Fe)"}, "C2": {"Vzz_1e21_V_per_m2": 0.49, "asymmetry": 0.98}}}, "structure": {"cell": {"a": 10.031, "b": 7.897, "c": 7.425}, "sites": [["Fe", "4a", 0, 0.0386, 0.0239], ["Fe", "4a", 0, 0.3445, 0.5], ["Fe", "8b", 0.1195, 0.3192, 0.9977], ["Fe", "8b", 0.1242, 0.4953, 0.2501], ["Fe", "8b", 0.1519, 0.1588, 0.3147], ["Fe", "8b", 0.1525, 0.1649, 0.6911], ["Si", "8b", 0.2477, 0.0776, 1.0019], ["C", "4a", 0, 0.2982, 0.2145], ["C", "4a", 0, 0.3128, 0.7815]], "relaxed_in": "r²SCAN", "starting_structure": "a calculated one from the Materials Project"}, "ground_state": {"method": "r²SCAN", "program": "dft", "energy_above_hull_meV_per_atom": 68, "magnetic_order": "ferromagnetic"}, "notes_on_the_results": {"notes": ["By Löwdin's projections, C1's p orbital along the axis of Vzz holds 1.19 electrons, and the two across it 1.23 each on average; C2's p orbital along the axis of Vzz holds 1.19 electrons, and the two across it 1.22 each on average. These counts move charge from anions to cations, so they compare only between sites with like neighbours, and to about 0.03 electron. In our tests an imbalance of under 0.2 electron followed the gradient poorly.", "At Fe1, Fe2, Fe3, Fe4, Fe5, Fe6 and Si, a coarser mesh of k-points may change the gradient by up to a quarter, or by 0.04 × 10²¹ V/m² where it is small.", "Where the asymmetry is near 1, Vzz's sign and axis say little."]}, "run_times": {"this_property": ["r²SCAN single point with electric field gradients, 2 runs (28 atoms, spin-polarised): 3.8 min (192 k-points) and 5.9 min (384 k-points) on 16 vCPUs (Intel Xeon).", "r²SCAN single point (28 atoms, 320 k-points, spin-polarised): 6.5 min on 16 vCPUs (Intel Xeon).", "Together these used 4.3 vCPU-hours."]}}